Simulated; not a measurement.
{"formula": "Sr2CuO2Br2", "space_group": "I4/mmm", "property": "the electronic and static permittivities, Born charges and optical vibrations at Γ", "method": {"name": "the dielectric response, starting from the crystal as relaxed in r²SCAN0", "program": "our DFT code", "run_in": "r²SCAN+rVV10, with HSE06's ε∞", "as_run": ["A magnet's response isn't set up here in r²SCAN0, so the crystal was relaxed again in r²SCAN+rVV10. Its cell is then 3.6% smaller, and its gap on the k-mesh is 0.67 eV."], "in_general": "Perturbation theory gives the electronic permittivity and, except in most magnets, the Born charges. Where it can't take the ground state's functional, another stands in. Harmonic vibrations give the ions' part. Against measurements, r²SCAN's electronic permittivity was typically 5% off (HSE06's 2%), at worst 31% high or 66% low, and the top frequency 3%. Across 120 crystals, r²SCAN's static permittivity was typically 4% off below 20, and 21% above. Our DFT code gives the electrons' response and force constants. A repeat uses VASP. Our own scripts take slopes where runs give only forces or Berry phases, impose symmetry and sum rules, find the modes, and apply Gonze and Lee's formulas.", "caveats": ["Our DFT code calculated the vibrations at Γ and the Born charges in r²SCAN+rVV10, from the forces and the Berry phases with atoms moved, for the relaxed crystal, in its magnetic order and averaged over that order's domains. Perturbation theory here doesn't take that functional with spin, so the electronic permittivity is HSE06's, on the same structure. In our tests HSE06's electronic permittivity was 5% below the measured one in MnO, and 7 to 25% below PBEsol+U's in four oxides."]}, "notes": ["Our DFT code calculated the vibrations at Γ and the Born charges in r²SCAN+rVV10, from the forces and the Berry phases with atoms moved, for the relaxed crystal, in its magnetic order and averaged over that order's domains. Perturbation theory here doesn't take that functional with spin, so the electronic permittivity is HSE06's, on the same structure. In our tests HSE06's electronic permittivity was 5% below the measured one in MnO, and 7 to 25% below PBEsol+U's in four oxides."], "values": {"electronic_permittivity": "3.97 (in HSE06, on the structure from r²SCAN+rVV10)", "static_permittivity": 8.7, "refractive_index": "1.993 (in HSE06, on the structure from r²SCAN+rVV10)", "birefringence": "0.122 (in HSE06, on the structure from r²SCAN+rVV10)", "lowest_optical_vibration_at_Γ_in_cm⁻¹": "77 (in r²SCAN+rVV10)", "highest_vibration_at_Γ_without_the_longitudinal_shift_in_cm⁻¹": "498 (in r²SCAN+rVV10)", "highest_vibration_at_Γ_with_the_longitudinal_shift_in_cm⁻¹": 554}, "structure": {"cell": {"a": 3.967, "c": 17.902}, "sites": [["Sr", "4e", 0, 0, 0.4075], ["Cu", "2a", 0, 0, 0], ["O", "4c", 0, 0.5, 0], ["Br", "4e", 0, 0, 0.172]], "relaxed_in": "r²SCAN0", "starting_structure": "a calculated one from the Materials Project"}, "notes_on_the_results": {"notes": ["A magnet's response isn't set up here in r²SCAN0, so the crystal was relaxed again in r²SCAN+rVV10. Its cell is then 3.6% smaller, and its gap on the k-mesh is 0.67 eV.", "Electronic permittivity ε∞, with the ions held: 4.13 in the plane of a and b and 3.65 along c, with a mean of 3.97. Well below the gap and above the vibrations, the mean gives a refractive index of 1.993, and the birefringence is 0.122, with the lower index for a field along c.", "Born charges in e, as means over directions: Sr +2.44, Cu +2.06 (principal values +1.06, +2.56 and +2.56), O −2.23 (principal values −3.16, −1.88 and −1.65), Br −1.24.", "Static permittivity, with the ions free and the cell held: 8.81 in the plane of a and b and 8.34 along c, with a mean of 8.65. Of the 4.68 that the ions add to the mean, 1.15 comes from the vibration at 170 cm⁻¹ (kinetic energy 49% Sr and 38% Cu), 1.07 from that at 107 cm⁻¹ (62% Br, 22% Sr and 14% Cu) and 0.98 from that at 339 cm⁻¹ (85% O and 14% Cu). The polar vibrations' mean frequency, weighted by what each adds and taken over inverse squares, is 155 cm⁻¹.", "Optical vibrations at Γ, without the longitudinal shift, in cm⁻¹: 77 (×2), 107*, 111* (×2), 113, 143 (×2), 144*, 170* (×2), 202, 251, 339* (×2), 365*, 498* (×2). Those marked * are infrared-active. The lowest one's kinetic energy is 59% Br and 41% Sr, and the highest one's 91% O. With the field that a long polar wave brings, the highest frequency in any direction is 554 cm⁻¹.", "For comparison, the crystal was relaxed again and calculated wholly in PBEsol, with a U of 7 eV on Cu, without dispersion forces. Its volume there is 0.1% smaller. That gives a mean electronic permittivity of 5.35 and a static one of 10.5, with the lowest vibration at 71 cm⁻¹."]}, "run_times": {"this_calculation": ["Our DFT code, r²SCAN+rVV10 single point (14 atoms, 36 k-points, spin-polarised): 17 s on 4 vCPUs (AMD EPYC).", "Our DFT code, r²SCAN+rVV10 single point (14 atoms, 192 k-points, spin-polarised): 12 s on 16 vCPUs (AMD EPYC).", "Our DFT code, r²SCAN+rVV10 relaxation, 2 runs (14 atoms, spin-polarised): 15 s (189 k-points, 2 steps) and 2.1 min (75 k-points, 10 steps) on 16 vCPUs.", "Our DFT code, r²SCAN+rVV10 single point with band energies, 2 runs (14 atoms, 189 k-points, spin-polarised): 17 s (bands at 40 k-points) and 47 s (bands at 101 k-points) on 16 vCPUs.", "Our DFT code, r²SCAN+rVV10 finite-difference Γ-point phonons with their ground state (14 atoms, 120 k-points, spin-polarised): 17 min on 16 vCPUs (AMD EPYC).", "Our DFT code, r²SCAN+rVV10 single point with Berry-phase polarisation, 11 runs (14 atoms, 7×7×7 k-mesh, spin-polarised): 68 s to 4.5 min each on 16 vCPUs, summing to 25 min.", "Our DFT code, HSE06 single point (14 atoms, 36 k-points, spin-polarised): 90 s on 16 vCPUs (AMD EPYC).", "Our DFT code, HSE06 DFPT permittivity and Born charges with their ground state (14 atoms, 36 k-points, spin-polarised): 6.1 min on 32 vCPUs (AMD EPYC).", "Our DFT code, PBEsol+U single point, 5 runs (14 atoms, spin-polarised): from 8 s (24 k-points, light settings) to 87 s (192 k-points) on 4 vCPUs (Intel Xeon), summing to 2.4 min.", "Our DFT code, PBEsol+U search for the lowest filling of the orbitals, 2 runs (14 atoms, 15 k-points, spin-polarised, light settings): 6 to 9 s each on 4 vCPUs (Intel Xeon).", "Our DFT code, PBEsol+U relaxation, 2 runs (14 atoms, spin-polarised): 26 s (75 k-points, 8 steps) and 29 s (189 k-points, 2 steps) on 16 vCPUs.", "Our DFT code, PBEsol+U single point with band energies, 2 runs (14 atoms, 189 k-points, spin-polarised): 18 s (bands at 101 k-points) and 34 s (bands at 35 k-points) on 16 vCPUs.", "Our DFT code, PBEsol+U DFPT Γ-point phonons, permittivity and Born charges with their ground state (14 atoms, 120 k-points, 640-point k-mesh for the field's response in a reduced basis, spin-polarised): 26 min on 16 vCPUs (Intel Xeon).", "Together these used 24 vCPU-hours."]}}